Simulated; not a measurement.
{"formula": "HgCdSe2", "space_group": "Cm", "property": "spontaneous polarisation and its reversal", "method": {"name": "r²SCAN+rVV10, by the Berry phase along a path from a relaxed non-polar structure, at 0 K", "program": "The DFT code, with our own scripts for that structure, the path, the branch and the barrier", "known_error": "In our tests on 22 ferroelectric phases, the polarisation at 0 K was typically 28% from the one measured at finite temperature and usually too high, by half or more in all five with barriers under 5 meV per atom. At worst it was 6.6 times the measured one in SrBi₂Ta₂O₉ and 3.5 times in Sn₂P₂S₆, or 1.9 and 2.3 times other published values, which we took up only after seeing those misses. No measurement tests the barrier or the field."}, "notes": ["The polarisation is the change from the reference, a non-polar structure halfway to the reversed crystal, on the one branch that the Berry phase follows over 7 points of a path from there to the crystal, which are interpolated and not relaxed. It is the charge that this route carries, and one that moves other atoms, or turns whole molecules, can give another size or the opposite sign.", "The components add as vectors along the cell's oblique axes, and so aren't projections.", "The reference was relaxed with its symmetry held, and is given with its own axes, origin and order of sites.", "The shifts of the crystal's sites run from the reference to the crystal, and are measured from the mean of the Se atoms.", "The ideal field comes from the path's steepest slope of the energy against the polarisation, with the whole crystal turning over at once. Real crystals switch at far lower fields, by moving the walls between domains, if they don't break down first.", "Of three far references that were found, DFT was given only the two that a learned potential, PET-OMat, chose after relaxing each itself. No value here is the potential's.", "References were sought only in the crystal's primitive cell. An antipolar order that needs a larger cell wasn't tried, and could lie far lower, even below the crystal.", "Spin–orbit coupling, which the path leaves out, may narrow the gap along it, and if it closes the gap the polarisation doesn't hold.", "The tests that give the known error had no compound of Hg.", "Beside a near reference, a far one is taken for the top of the polar well only where a firm path with a low barrier leads to it.", "The remaining notes are on the crystal's structure and ground state.", "The ground state's two gaps alone don't show whether spin–orbit coupling has inverted the bands."], "caution": "Some of these results are doubtful; see the notes after them.", "structure": {"cell": {"a": 16.008, "b": 4.331, "c": 7.487, "beta": 117.76}, "sites": [["Hg", "2a", 0, 0, 0], ["Hg", "2a", 0.249, 0, 0.5837], ["Cd", "2a", 0.4988, 0, 0.4993], ["Cd", "2a", 0.7498, 0, 0.0858], ["Se", "2a", 0.0607, 0, 0.3967], ["Se", "2a", 0.312, 0, 0.3114], ["Se", "2a", 0.563, 0, 0.8946], ["Se", "2a", 0.8118, 0, 0.8143]], "relaxed_in": "r²SCAN+rVV10", "starting_structure": "a calculated one from the Alexandria database"}, "values": {"spontaneous_polarisation_μC_per_cm2": 48.8, "switching_barrier_upper_bound_meV_per_atom": 89.5, "polar_well_depth_upper_bound_meV_per_atom": 80.5, "ideal_switching_field_upper_bound_MV_per_cm": 31.8, "its_components_along_the_axes_μC_per_cm2": {"a": -55.1, "c": -25.6}, "quanta_between_branches_μC_per_cm2": {"a": 112, "c": 52.2}, "shifts_along_the_polarisation_Å": {"Hg1": 0.95, "Hg2": 0.82, "Cd1": 0.95, "Cd2": 0.83, "Se1": -0.37, "Se2": 0.38, "Se3": 0.31, "Se4": -0.33}, "reference_band_gap_eV": 0.2, "reference_energy_above_the_crystal_meV_per_atom": 80.5, "reference_structure": {"space_group": "C2/m", "cell": {"a": 14.709, "b": 4.442, "c": 8.04, "beta": 121.06}, "sites": [["Hg", "4i", 0.1199, 0, 0.455], ["Cd", "4i", 0.3787, 0, 0.0535], ["Se", "4i", 0.1522, 0, 0.8003], ["Se", "4i", 0.398, 0, 0.7326]]}}, "ground_state": {"method": "r²SCAN+rVV10", "program": "dft", "energy_above_hull_meV_per_atom": 19, "magnetic_order": "none"}, "notes_on_the_results": {"notes": ["The path has a hump, 63% of the way from the crystal to the reference. It may be far smaller or absent on a better path, and another route could be easier. Without the hump, the barrier would be the reference's own height.", "The path has a gap at every point that was calculated.", "The search went on to far references, which take a large shear, or a shift of over 1.2 Å for some atom or 0.56 Å as a root mean square. Their paths' values are printed only for comparison, since a real crystal may well not switch by so long a route.", "A far one, in space group C2/m, lies 45.3 meV per atom above the crystal. It gives no firm polarisation, since on the way to it the gap closes, or falls under 0.15 eV, in r²SCAN+rVV10 (whose gaps are usually too narrow). Followed across the little gap that is left, its path gives a polarisation of 48.8 μC/cm² along [−1 0 −0.99] and a barrier of at most 171 meV per atom, which are too unsure to be given as values.", "The remaining notes are on the crystal's structure and ground state.", "In r²SCAN+rVV10, a gap as narrow as this crystal's is often half the real one, or less."]}, "run_times": {"this_property": ["r²SCAN+rVV10 relaxation, 7 runs (8 atoms): from 11 s (90 k-points, 4 steps) to 48 s (96 k-points, 13 steps) on 16 vCPUs, summing to 2.6 min.", "r²SCAN+rVV10 single point, 2 runs: 23 s (8 atoms, 189 k-points) and 25 s (4 atoms, 405 k-points) on 4 vCPUs (Intel Xeon).", "r²SCAN+rVV10 single point (8 atoms, 200 k-points): 8 s on 16 vCPUs (Intel Xeon).", "r²SCAN+rVV10 single point with band energies, 2 runs: 9 s (4 atoms, 256 k-points, bands at 688 k-points) and 19 s (8 atoms, 108 k-points, bands at 175 k-points) on 16 vCPUs (Intel Xeon).", "r²SCAN+rVV10 single point with band energies, 3 runs: from 17 s (4 atoms, 256 k-points, bands at 15 k-points) to 21 s (4 atoms, 256 k-points, bands at 74 k-points) on 4 vCPUs (Intel Xeon), summing to 57 s.", "r²SCAN+rVV10 single point with Berry-phase polarisation, 7 runs (8 atoms, 196 k-points): 22 to 47 s each on 4 vCPUs (Intel Xeon), summing to 3.8 min.", "r²SCAN+rVV10 single point with Berry-phase polarisation, 10 runs (8 atoms, 196 k-points): 12 to 27 s each on 16 vCPUs, summing to 3.0 min.", "The learned potential PET-OMat, screening of polarisation-switching paths (8 atoms, 3 paths): 19 s on 4 vCPUs (AMD EPYC).", "Together these used 2.0 vCPU-hours."]}}